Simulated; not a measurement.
{"formula": "CaGaO2Br", "space_group": "C2/m", "property": "effective masses", "method": {"name": "r²SCAN without spin–orbit coupling or phonons, as the bare bands' conductivity masses, averaged over each edge's carriers at 300 K", "program": "The DFT code and BoltzTraP2 26.3.1", "known_error": "In our tests against HSE06 with spin–orbit coupling, r²SCAN's mean masses were 8% off for the electrons of 12 semiconductors and 13% off for the holes of nine, which were mostly too light."}, "notes": ["A carrier's mass is the harmonic mean over directions.", "The distance to the next band is the least at one k-point, among the states within 0.1 eV of the edge.", "Values are capped at 50 mₑ. A heavier mass is only rough, and the interpolation's noise can make it far too light.", "Coordinates of k are in the reciprocal axes of the conventional cell.", "The remaining notes are on the crystal's structure and ground state.", "The gap in r²SCAN is typically 20 to 30% too narrow, by our tests."], "structure": {"cell": {"a": 10.032, "b": 3.829, "c": 9.096, "beta": 102.7}, "sites": [["Ca", "4i", 0.1045, 0, 0.2777], ["Ga", "4i", 0.362, 0, 0.0012], ["O", "4i", 0.1867, 0, 0.05], ["O", "4i", 0.476, 0, 0.8497], ["Br", "4i", 0.1625, 0, 0.6274]], "relaxed_in": "r²SCAN", "starting_structure": "a calculated one from the Open Quantum Materials Database"}, "values": {"electron_mass_mₑ": 0.39, "electron_masses_by_direction_mₑ": {"at 4° from a": 0.35, "along b": 0.39, "at 4° from the normal to the ab plane": 0.44}, "electron_density_of_states_mass_mₑ": 0.38, "effective_density_of_conduction_states_at_300_K_per_cm3": 6e+18, "conduction_bottom_at": "Γ", "distance_to_the_next_conduction_band_eV": 1.92, "hole_mass_mₑ": 1.7, "hole_masses_by_direction_mₑ": {"along b": 0.66, "along a": 4.9, "normal to the ab plane": "over 50"}, "hole_density_of_states_mass_mₑ": 3.9, "effective_density_of_valence_states_at_300_K_per_cm3": 1.9e+20, "valence_top_at": "zone-boundary point k = (1, 0, −0.5)", "distance_to_the_next_valence_band_eV": 0.25}, "ground_state": {"method": "r²SCAN", "program": "dft", "energy_above_hull_meV_per_atom": 0, "magnetic_order": "none"}, "notes_on_the_results": {"notes": ["Holes, whose edge lies at the zone-boundary point k = (1, 0, −0.5): 0.66 mₑ along b, 4.86 along a and 350 normal to the ab plane, with a harmonic mean of 1.74. Their density-of-states mass, with all bands and valleys, is 3.86 mₑ. At the edge's own wavevector, the next band lies 0.41 eV lower. Among the states within 0.1 eV of the edge, that vertical distance falls to about 0.25 eV."]}, "run_times": {"this_property": ["r²SCAN single point with band energies (10 atoms, 60 k-points, bands at 112 k-points): 22 s on 4 vCPUs (Intel Xeon).", "r²SCAN single point with band energies, 4 runs (10 atoms, 60 k-points): from 5 s (bands at 297 k-points) to 13 s (bands at 257 k-points) on 16 vCPUs, summing to 37 s.", "BoltzTraP2, band interpolation and Boltzmann transport (10 atoms, 5 bands, 626 irreducible k-points): 8 s on 4 vCPUs (AMD EPYC).", "Together these used 12 vCPU-minutes."]}}